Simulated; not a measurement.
{"formula": "YSc3Zr2N6", "space_group": "C2/m", "property": "Bader charges", "method": {"name": "r²SCAN, with Bader's analysis of the density", "program": "our DFT code", "known_error": "In our tests on over 100 crystals, our DFT code's and VASP's mean charges of an element differed by 0.01 e in the median, and by about 0.3 e at most, in perchlorates, where our DFT code's match a calculation with all the electrons."}, "notes": ["A Bader charge is not an oxidation state: in a salt it's usually smaller, and in an alloy it also counts how the atoms share the space.", "Our own script averages the atoms' charges, and gives any maximum of the density on a bond between two like atoms of a non-metal or metalloid to those atoms.", "Electrons between the atoms, as in an electride, count as an atom's unless the density has a maximum there."], "values": {"mean_charges_e": {"Y": 1.86, "Sc": 1.82, "Zr": 2.13, "N": -1.93}, "mean_basin_volumes_Å3": {"Y": 12.0, "Sc": 9.0, "Zr": 11.3, "N": 13.9}}, "structure": {"cell": {"a": 14.139, "b": 3.245, "c": 6.497, "beta": 102.99}, "sites": [["Y", "2a", 0, 0, 0], ["Sc", "2c", 0, 0, 0.5], ["Sc", "4i", 0.3328, 0, 0.1672], ["Zr", "4i", 0.333, 0, 0.6648], ["N", "4i", 0.1676, 0, 0.5831], ["N", "4i", 0.1714, 0, 0.0893], ["N", "4i", 0.4979, 0, 0.7368]], "relaxed_in": "r²SCAN", "starting_structure": "a calculated one from the Alexandria database"}, "ground_state": {"method": "r²SCAN", "program": "our DFT code", "energy_above_hull_meV_per_atom": 35, "magnetic_order": "none"}, "run_times": {"this_property": ["Our DFT code, r²SCAN single point with Bader charges (12 atoms, 648 k-points): 13 s on 16 vCPUs (AMD EPYC)."]}}